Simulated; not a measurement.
{"formula": "Sr3ZnRu2O9", "space_group": "P-3m1", "property": "magnetocrystalline anisotropy and orbital moments", "method": {"name": "r²SCAN with spin–orbit coupling, in the projected form, by second variation", "program": "dft", "known_error": "On insulators with first-row d³ or high-spin d⁵ ions in our tests, it missed the measured anisotropy by up to 0.35 meV per magnetic atom. On eight of those in the DFT code, second variation missed by up to 0.13 meV, which was half of that crystal's measured value, and gave the wrong sign for one with a tiny anisotropy. r²SCAN has no unique form for spins that can tilt. On 60 random magnets with small cells, in the DFT code but with older PAW data and coarser k-meshes, the spin–orbit part in its multicollinear form, which we trust less, differed from the projected form's by a median of 21%, and had the other sign for 6. In the projected form, second variation came within 10% of self-consistent runs for 56 of the 58 of those that had both."}, "notes": ["With 4d and 5d ions we have set three insulators against measurements, whose sizes are uncertain by a factor of two or three. For SrRu₂O₆ and NaOsO₃ r²SCAN gave the measured easy axis, but a smaller size, by up to about five times, or fifteen with canting left out. For (NH₄)₂ReF₆, with rubidium standing in for its ammonium, it gave about twice the size that a powder's susceptibility suggests, and the other sign.", "The anisotropy is for 0 K, and includes the dipolar energy. We haven't tested the orbital moments against measurements.", "An element's sites are numbered as they come in the structure.", "The remaining notes are on the crystal's structure and ground state.", "r²SCAN can choose the wrong magnetic order, or give one to a crystal that really has none."], "caution": "Some of these results are doubtful; see the notes after them.", "structure": {"cell": {"a": 5.571, "c": 6.833}, "sites": [["Sr", "1a", 0, 0, 0], ["Sr", "2d", "1/3", "2/3", 0.3388], ["Zn", "1b", 0, 0, 0.5], ["Ru", "2d", "1/3", "2/3", 0.8302], ["O", "3e", 0.5, 0, 0], ["O", "6i", 0.1714, 0.8286, 0.6737]], "relaxed_in": "r²SCAN", "starting_structure": "a calculated one from the Alexandria database"}, "values": {"anisotropy_constant_MJ_per_m3": 0.23, "anisotropy_energy_meV_per_magnetic_atom": 0.13, "easy_axis": "c", "direction_is_clear_of_the_known_error": false, "orbital_moments_μB": {"spins along c": {"Ru": -0.017, "O2": 0.006}, "spins along a": {"Ru": -0.017, "O2": 0.005}}}, "ground_state": {"method": "r²SCAN", "program": "dft", "energy_above_hull_meV_per_atom": 8, "magnetic_order": "antiferromagnetic"}, "notes_on_the_results": {"notes": ["In the calculated order, spins are opposed in all of the Ru–Ru pairs at 3.97 Å and in all at 5.54 Å. The real crystal's pattern can be another.", "Spin–orbit coupling is added to the collinear state by second variation. In r²SCAN the spin moments within atomic spheres are Ru ±1.41, O2 ±0.15 μB. Without spin–orbit coupling, and on a rough k-mesh, the gap is about 1.3 eV.", "The easy axis comes out as c. Spins at right angles to it, along a, cost 0.131 meV per magnetic atom more, so K = 0.228 MJ/m³, to within about 0.026 from the k-points and their smearing. In our tests on insulators semilocal functionals have missed by as much as this K, so which direction is easiest is in some doubt.", "In meV per magnetic atom, the energy along a less that along c is made of +0.140 from spin–orbit coupling in second variation and −0.010 from the dipolar fields between the atoms (without a sample's shape). Half the change in each element's spin–orbit energy is Sr −0.008, Zn −0.005, Ru +0.146, O +0.002. That splits what two elements cause together equally between them, and would add up to the first part if second order were exact.", "Orbital moments are means over a site's atoms, projected on orthogonalised (Löwdin) atomic orbitals, in second variation, and positive where parallel to the atom's spin.", "The dipolar part is summed over the spin density of the run without spin–orbit coupling. It leaves out each atom's field on itself, taking an atom to be all the points that lie nearest to it. With touching spheres as the atoms, it would be −0.009 meV per magnetic atom, in place of −0.010.", "In its projected form, r²SCAN sees the spin density only along the direction that is being tested, so a tilt of the spins away from that direction has no exchange field.", "The finest k-mesh has 512 points, with a smearing of 0.05 eV. The directions are compared by their free energies at that smearing. The PAW data and the cutoff, of 594 eV, are the defaults of the DFT code.", "The remaining notes are on the crystal's structure and ground state.", "The crystal lies 8 meV per atom above another structure of this formula, one built by analogy with a form of Sr₃CaRu₂O₉, in space group P2_1/c.", "Without a U, the gap in r²SCAN of a compound with moments on an open d shell can be several times too narrow.", "The ground state leaves out spin–orbit coupling, which is strong on Ru, and can change or remove the moments, and with them the order and any gap."]}, "run_times": {"this_property": ["r²SCAN single point (15 atoms, 4×4×4 k-mesh, spin-polarised): 33 s on 4 vCPUs (Intel Xeon).", "NumPy and SciPy, dipolar sum over the spin density: 16 s on 4 vCPUs (Intel Xeon).", "r²SCAN single point with force-theorem magnetic anisotropy, continued from the converged state (15 atoms, 4×4×4 k-mesh, 8×8×8 k-mesh for the non-self-consistent bands, spin-polarised): 3.9 min on 4 vCPUs (Intel Xeon).", "Together these used 19 vCPU-minutes."]}}